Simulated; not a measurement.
{"formula": "ZnSc5Se4", "space_group": "I4/m", "property": "electric field gradients and quadrupole couplings", "method": {"name": "r²SCAN", "program": "dft", "known_error": "In our tests on 74 crystals, 83 quadrupole couplings of various elements lay typically 10% from the measured ones, and within 25% four times in five, though small ones can be far off."}, "notes": ["The gradients are for atoms at rest. Vzz is the tensor's principal value of largest size. A coupling is the size of eQVzz/h, for the isotope's tabulated quadrupole moment Q (Stone, IAEA, INDC(NDS)-0833, 2021). A site's number counts its element's sites in the structure's order."], "caution": "Some of these results are doubtful; see the notes after them.", "structure": {"cell": {"a": 8.644, "c": 5.466}, "sites": [["Zn", "2a", 0, 0, 0], ["Sc", "2b", 0, 0, 0.5], ["Sc", "8h", 0.0967, 0.2912, 0], ["Se", "8h", 0.1975, 0.5969, 0]], "relaxed_in": "r²SCAN", "starting_structure": "a calculated one from the Alexandria database"}, "values": {"sites": {"Zn": {"Vzz_1e21_V_per_m2": -0.27, "asymmetry": 0.0, "isotope": "67Zn", "quadrupole_coupling_size_MHz": 0.796, "highest_NQR_line_MHz": 0.239}, "Sc1": {"Vzz_1e21_V_per_m2": -3.78, "asymmetry": 0.0, "Vzz_axis": "along c (towards a neighbouring Zn)", "isotope": "45Sc", "quadrupole_coupling_size_MHz": 20.1, "highest_NQR_line_MHz": 4.31}, "Sc2": {"Vzz_1e21_V_per_m2": -2.14, "asymmetry": 0.02, "Vzz_axis": "at right angles to c (along its bonds to Se and Zn)", "isotope": "45Sc", "quadrupole_coupling_size_MHz": 11.4, "highest_NQR_line_MHz": 2.44}, "Se": {"Vzz_1e21_V_per_m2": 1.99, "asymmetry": 0.9}}}, "ground_state": {"method": "r²SCAN", "program": "dft", "energy_above_hull_meV_per_atom": 23, "magnetic_order": "none"}, "notes_on_the_results": {"notes": ["At Zn and Se, a coarser mesh of k-points may change the gradient by up to a quarter, or by 0.04 × 10²¹ V/m² where it is small.", "Where the asymmetry is near 1, Vzz's sign and axis say little."]}, "run_times": {"this_property": ["r²SCAN single point with electric field gradients, 2 runs (10 atoms): 16 s (1,215 k-points) and 24 s (2,048 k-points) on 16 vCPUs (AMD EPYC)."]}}